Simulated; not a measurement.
{"series": "Guests put into the same voids of amorphous Ta₄N₅, in which only the guest changes", "guest": "In", "host": "amorphous Ta₄N₅", "what": "One extra In atom, put in turn into each cell's roomiest void and the roomiest that lies 4.5 Å or more from that, and the lowest way that was found out of the place in which it comes to rest. That can be the site of a host atom, which it has pushed away. These are single hops, often uphill or with neighbours moving too, and not a path across the film.", "method": "Plane-wave PAW DFT in our DFT code, in neutral cells at the host's own lattice, with a Gaussian smearing of 0.1 eV and no vibrational terms. r²SCAN relaxed the atoms to about 0.025 eV/Å, and ran climbing-image elastic bands to 0.06, at the one k-point (¼, ¼, ¼) and without the program's default test that a top has only one unstable direction. Its energies are single points with a search for lower electronic states, on a shifted 2×2×2 mesh, with a smooth cutoff centred on 510 eV, and are extrapolated to no smearing. PBEsol and RPBE have the same structures, scaled to the host's volume in that functional, with no relaxation or search of their own, so a very low barrier can come out negative. They start from r²SCAN's state, or for a foreign guest from V to Ni afresh, with a moment on it.", "search": "The learned potential PET-MAD-S 1.6 let the guest fall, up to six times, to any lower state that it found within 2 Å or behind a barrier under 0.3 eV. It then pulled it in up to 16 directions until it rested in a well 2 Å or more away, and relaxed up to six of those paths. r²SCAN ran up to four of the lowest. From r²SCAN's start, another learned potential then made bands to up to 32 points around the guest, and r²SCAN ran up to three of the lowest. Where r²SCAN met a lower start, both searches proposed again from there, for up to six rounds in all. r²SCAN's lowest band from the last start that moves the guest 1.8 Å or more is given, with any that ends in a well preferred.", "definitions": "The solution energy is the cell's with the guest, less the host's and that of an atom of the guest's element. Where the host relaxed to a lower state once the guest was taken out, that state is the reference (host_settled_by_eV). The barrier is the path's top over its start, and the top over the element is the sum of those two. Any settling of the glass along the path counts in its top and end. Where the guest's resting place includes the chief moves of a still lower state, which the same cell reached once a guest was taken out in another run, that one is the reference (host_settled_in_another_run_by_eV). An element's reference is its crystal, relaxed in each functional: body-centred tetragonal In. A rate is (kT/h) exp(−barrier/kT), with that prefactor assumed, for a guest that is already at the start. It ignores the hop back, and so is no rate of diffusion. Neighbours lie within 0.45 Å of the sum of the two covalent radii. Charges and volumes are Bader's, and are null where the program warned of unstable basins at or beside the guest, and for Be, whose charges proved erratic. Moments are Hirshfeld's, and in a host that is otherwise no magnet a small one on the cell alone may be an artefact. atoms_near lists those within 3.6 Å of the guest, by their x, y and z from it in Å. band is at the one k-point, and gives each image's distance of the guest from its start in Å, and its energy in eV. Of the other bands, an unfinished one was usually stopped as too high, so its top is no saddle, and one to no well ends under 0.05 eV below its top. band's_warnings are the program's own codes. estimated_change_at_a_relaxed_volume_eV comes from the pressures and the bulk modulus, and isn't included in any value.", "lab_check": "This missed its check. It rests on three loose measurements of Cu's activation energy, with a mark of 25% on average. The last probably includes the energy of solution, and our mean top over the element is 58% under it. We found no value that we could use for amorphous Ta–N, Ta–Si–N, Ti–Si–N, W–N or a carbide. In 32 scored cases in metallic glasses the same barrier was on average 53% off, and too low in all. So these single hops' barriers and rates shouldn't be taken for those of long-range diffusion. No solution energy was checked.", "known_errors": "Sites differ, so in nitrides and carbides a case's mean solution energy has a standard error of about 0.24 eV (34% of its typical size), and its mean barrier one of 0.23 eV (18%). In other hosts those are 0.16 eV (26%) and 0.18 eV (16%). A missed path leaves a barrier too high, and a missed site leaves a solution energy too high and usually its barrier too low. A settling of the glass that no run exposed counts as binding, and leaves a solution energy too low. The later rounds of the search lowered the first round's top by over 0.1 eV in 161 of 791 voids. In 5% of hops the motion across the top is chiefly the host's, so the barrier of the guest's own step may differ. In 15 cases, a search twice as hard from another seed moved 90 solution energies by a mean of 0.24 eV (31% of their mean size): 22 down and 14 up by over 0.1 eV, and at worst by 2.0. It moved 88 barriers by a mean of 0.29 eV (22% of their mean size): 22 down and 24 up by over 0.1 eV, and at worst by 2.5. It moved those 15 cases' mean barriers by a mean of 0.16 eV (12% of their mean size). Going from the one k-point to the mesh moved 1309 barriers of voids and vacancies by a mean of 0.05 eV (5% of their mean size), and a 3×3×3 mesh then moved 16 voids' barriers by a mean of 0.02 eV (1% of their mean size). VASP's r²SCAN, on the same structures, differed from 23 barriers by a mean of 0.005 eV (0.5% of their mean size). The test of a top's order left 13 voids' barriers unchanged, 12 of them in metallic glasses. Three more, in trial cells of nitrides, gave no comparison, as the repeat found a lower start. No larger cell was tried.", "the_host": {"cells": "3 periodic cells with no surface, chosen from four or five for a low energy and no strong Bragg peak, though so small a cell can be partly ordered or demixed. Learned potentials quenched them from the melt (NEP89, under 1 GPa, at about 600 K/ps), with springs to keep hot anions from pairing. The learned PET-MAD-S 1.6 annealed each briefly and kept whichever of 330 or more local disturbances, swaps of unlike atoms among them, lowered it, and r²SCAN relaxed it to about zero stress. Such a glass can still settle further, and a deposited film can be more porous, less pure or crystalline.", "atoms_in_a_cell": {"N": 65, "Ta": 52}, "in_r²SCAN_without_spin": {"density_g_cm3": 12.26, "one_cell's_rough_bulk_modulus_GPa": 240, "states_at_the_Fermi_level_per_eV_and_atom": 0.22, "mean_Bader_charges_e": {"N": -1.66, "Ta": 2.08}}}, "over_the_voids": {"solution_energy_eV": {"count": 6, "mean": {"r²SCAN": 1.85, "PBEsol": 1.47, "RPBE": 2.1}, "r²SCAN's_range": [0.78, 2.54], "r²SCAN's_standard_error": 0.31, "methods'_agreement_beyond_0.05_eV": {"on_each_member's_sign": {"agree": 6, "disagree": 0}, "on_each_pair's_order": {"agree": 12, "disagree": 2, "too_close_to_tell": 1}}}, "barrier_eV": {"count": 6, "mean": {"r²SCAN": 1.71, "PBEsol": 1.54, "RPBE": 1.55}, "r²SCAN's_range": [1.0, 2.25], "r²SCAN's_standard_error": 0.22, "methods'_agreement_beyond_0.05_eV": {"on_each_member's_sign": {"agree": 6, "disagree": 0}, "on_each_pair's_order": {"agree": 12, "disagree": 3}}}, "top_over_the_element_eV": {"count": 6, "mean": {"r²SCAN": 3.56, "PBEsol": 3.02, "RPBE": 3.65}, "r²SCAN's_range": [2.83, 4.29], "r²SCAN's_standard_error": 0.19, "methods'_agreement_beyond_0.05_eV": {"on_each_member's_sign": {"agree": 6, "disagree": 0}, "on_each_pair's_order": {"agree": 11, "disagree": 1, "too_close_to_tell": 3}}}}, "voids": [{"cell": 1, "solution_energy_eV": {"r²SCAN": 2.53, "PBEsol": 2.32, "RPBE": 2.82}, "barrier_eV": {"r²SCAN": 1.76, "PBEsol": 1.6, "RPBE": 1.74}, "top_over_the_element_eV": {"r²SCAN": 4.29, "PBEsol": 3.91, "RPBE": 4.56}, "end_over_start_eV": {"r²SCAN": 0.58, "PBEsol": -0.01, "RPBE": 0.49}, "log10_of_the_hop's_rate_per_s": {"100 °C": {"r²SCAN": -10.9, "PBEsol": -8.7, "RPBE": -10.7, "spread": 2.2}, "400 °C": {"r²SCAN": 0.0, "PBEsol": 1.2, "RPBE": 0.1, "spread": 1.2}}, "in_r²SCAN": {"start's_distance_from_the_void_Å": 2.3, "at_the_start": {"neighbours": {"N": {"count": 4, "shortest_Å": 2.15, "mean_Å": 2.38}, "Ta": {"count": 7, "shortest_Å": 2.69, "mean_Å": 2.91}}, "charge_e": 0.57, "volume_Å³": 16.3, "moment_μB": 0.0, "atoms_near": "N -1.84 1.07 0.32; N 0.30 -2.31 0.36; N -0.07 0.09 2.45; N 1.02 2.22 0.82; Ta -0.09 -1.91 -1.89; Ta 2.28 1.43 -0.69; Ta -2.58 -0.47 -0.98; N -1.09 -0.08 -2.62; Ta 1.91 0.73 2.13; Ta -1.01 1.96 1.98; Ta 2.31 -2.00 0.09; Ta 0.31 -1.87 2.52; N 1.82 0.61 -2.60; N -2.90 -1.25 0.95; N 2.38 -1.33 2.04; N -1.98 -2.50 -1.28"}, "host_atoms_displaced_over_1_Å_at_the_start": {}, "rise_in_the_cell's_pressure_on_insertion_GPa": 2.35, "estimated_change_at_a_relaxed_volume_eV": {"solution_energy": -0.1, "barrier": 0.08}, "at_the_top": {"neighbours": {"N": {"count": 5, "shortest_Å": 2.18, "mean_Å": 2.41}, "Ta": {"count": 9, "shortest_Å": 2.79, "mean_Å": 3.07}}, "charge_e": 0.83, "volume_Å³": 14.7, "moment_μB": 0.0, "atoms_near": "N -1.27 -1.17 1.34; N 1.63 -0.28 1.71; N -0.45 -2.00 -1.30; N -0.21 0.75 -2.37; N 2.27 0.84 -0.81; Ta 1.45 2.30 0.64; Ta -1.29 2.33 -1.07; Ta -1.94 -0.47 -2.11; Ta -0.35 -0.34 2.91; N -1.93 2.13 0.83; Ta -2.88 0.36 0.93; Ta 2.83 -1.09 0.26; Ta 0.76 -1.07 -2.93; N 0.30 1.64 2.85; Ta -2.01 -2.68 0.08; N -3.15 -1.00 -0.59; N 2.27 -1.92 -1.65; Ta 1.44 1.96 -2.39"}, "moving_most_across_the_top": "Ta, 2.8 Å from the guest", "at_the_end": {"neighbours": {"N": {"count": 3, "shortest_Å": 2.17, "mean_Å": 2.25}, "Ta": {"count": 7, "shortest_Å": 2.73, "mean_Å": 3.1}}, "charge_e": 0.85, "volume_Å³": 16.2, "moment_μB": 0.0}, "jump_Å": 3.73, "neighbours_left_behind": 9, "other_atoms_that_moved_over_1_Å": ["Ta 2.1"], "band": [[0.0, 0.0], [1.0, 0.51], [1.8, 0.71], [2.1, 1.44], [2.3, 1.58], [2.5, 1.62], [2.6, 1.52], [2.9, 1.11], [3.4, 0.27], [3.7, 0.5], [3.7, 0.48]], "band's_warnings": ["neb_end_point"], "other_bands'_tops_eV": ["1.65", "1.65", "2.11 (unfinished)", "2.64 (unfinished)", "3.68 (unfinished)", "6.09 (unfinished)"], "moved_with_spin": false, "rise_in_the_cell's_pressure_from_start_to_top_GPa": -1.42}}, {"cell": 1, "doubts": ["Some of these results are doubtful; see the notes after them."], "solution_energy_eV": {"r²SCAN": 1.37, "PBEsol": 1.38, "RPBE": 1.83}, "barrier_eV": {"r²SCAN": 2.25, "PBEsol": 1.7, "RPBE": 1.83}, "top_over_the_element_eV": {"r²SCAN": 3.63, "PBEsol": 3.07, "RPBE": 3.65}, "end_over_start_eV": {"r²SCAN": 1.84, "PBEsol": 1.33, "RPBE": 1.43}, "log10_of_the_hop's_rate_per_s": {"100 °C": {"r²SCAN": -17.6, "PBEsol": -10.0, "RPBE": -11.8, "spread": 7.6}, "400 °C": {"r²SCAN": -3.7, "PBEsol": 0.5, "RPBE": -0.5, "spread": 4.2}}, "in_r²SCAN": {"start's_distance_from_the_void_Å": 1.2, "at_the_start": {"neighbours": {"N": {"count": 4, "shortest_Å": 2.14, "mean_Å": 2.32}, "Ta": {"count": 7, "shortest_Å": 2.87, "mean_Å": 3.27}}, "charge_e": 1.0, "volume_Å³": 16.8, "moment_μB": 0.0}, "host_atoms_displaced_over_1_Å_at_the_start": {"N": 2, "Ta": 1}, "rise_in_the_cell's_pressure_on_insertion_GPa": 1.67, "estimated_change_at_a_relaxed_volume_eV": {"solution_energy": -0.05, "barrier": -0.08}, "at_the_top": {"neighbours": {"N": {"count": 2, "shortest_Å": 2.08, "mean_Å": 2.26}, "Ta": {"count": 6, "shortest_Å": 2.75, "mean_Å": 3.14}}, "charge_e": 0.79, "volume_Å³": 18.2, "moment_μB": 0.0, "atoms_near": "N 1.20 0.59 -1.59; N 0.38 2.33 0.59; N -1.99 1.42 -1.01; N -1.48 0.54 2.15; Ta -2.10 -1.35 1.16; Ta 0.69 2.55 -1.39; N 1.47 0.82 2.50; N 1.14 -2.56 -1.27; Ta -0.90 -2.37 -1.84; N -1.01 -3.01 0.32; N -0.59 -0.76 -3.05; Ta -2.86 1.40 0.87; Ta 0.03 -0.34 3.28; Ta 0.94 -3.15 0.61; N -2.78 -1.77 -0.91; Ta 3.15 0.60 -1.61"}, "moving_most_across_the_top": "N, 6.8 Å from the guest", "at_the_end": {"neighbours": {"N": {"count": 2, "shortest_Å": 2.08, "mean_Å": 2.25}, "Ta": {"count": 7, "shortest_Å": 2.75, "mean_Å": 3.19}}, "charge_e": 0.77, "volume_Å³": 18.5, "moment_μB": 0.0}, "jump_Å": 2.27, "neighbours_left_behind": 8, "other_atoms_that_moved_over_1_Å": ["N 2.1", "N 1.3", "Ta 1.3", "N 1.1"], "band": [[0.0, 0.0], [0.1, 0.94], [0.1, 0.65], [0.6, 0.79], [1.4, 0.96], [1.5, 1.23], [1.7, 1.79], [2.0, 1.93], [2.3, 2.18], [2.3, 2.24], [2.3, 1.86]], "other_bands'_tops_eV": ["2.50", "2.97 (unfinished)", "5.40 (unfinished)"], "moved_with_spin": false, "rise_in_the_cell's_pressure_from_start_to_top_GPa": 1.07}, "notes_on_the_results": {"doubts": ["The motion across the top is chiefly that of other atoms, so the barrier of the hopping atom's own step may differ."]}}, {"cell": 2, "solution_energy_eV": {"r²SCAN": 1.43, "PBEsol": 0.82, "RPBE": 1.62}, "barrier_eV": {"r²SCAN": 2.13, "PBEsol": 2.19, "RPBE": 2.16}, "top_over_the_element_eV": {"r²SCAN": 3.55, "PBEsol": 3.01, "RPBE": 3.78}, "end_over_start_eV": {"r²SCAN": 1.89, "PBEsol": 1.85, "RPBE": 1.93}, "log10_of_the_hop's_rate_per_s": {"100 °C": {"r²SCAN": -15.8, "PBEsol": -16.7, "RPBE": -16.3, "spread": 0.9}, "400 °C": {"r²SCAN": -2.8, "PBEsol": -3.2, "RPBE": -3.0, "spread": 0.4}}, "host_settled_in_another_run_by_eV": {"r²SCAN": 0.79}, "in_r²SCAN": {"start's_distance_from_the_void_Å": 0.6, "at_the_start": {"neighbours": {"N": {"count": 2, "shortest_Å": 2.52, "mean_Å": 2.55}, "Ta": {"count": 8, "shortest_Å": 2.76, "mean_Å": 3.02}}, "charge_e": 0.16, "volume_Å³": 18.6, "moment_μB": 0.0, "atoms_near": "N -0.54 -0.93 -2.28; N -2.23 1.06 -0.71; N 1.04 2.33 0.96; Ta 2.15 -0.87 -1.49; N -2.18 -1.70 0.03; Ta -1.01 2.59 0.22; Ta -0.37 -2.72 -0.73; Ta 0.17 1.20 2.60; N -0.13 -2.57 1.37; Ta 1.89 2.13 -0.91; N 1.68 0.91 -2.54; Ta 1.99 -1.97 1.57; N -1.58 0.23 2.82; Ta -1.81 -1.65 2.13; N 1.59 -0.29 2.88; N 0.06 3.13 -1.44; Ta -2.05 0.58 -2.73"}, "host_atoms_displaced_over_1_Å_at_the_start": {"Ta": 1}, "rise_in_the_cell's_pressure_on_insertion_GPa": 1.9, "estimated_change_at_a_relaxed_volume_eV": {"solution_energy": -0.03, "barrier": 0.01}, "at_the_top": {"neighbours": {"N": {"count": 4, "shortest_Å": 2.11, "mean_Å": 2.33}, "Ta": {"count": 7, "shortest_Å": 2.67, "mean_Å": 2.95}}, "charge_e": 0.64, "volume_Å³": 16.0, "moment_μB": 0.0, "atoms_near": "N -1.48 1.49 0.28; N -0.31 -0.72 2.19; N 2.31 -0.18 0.68; N 1.09 2.19 -0.13; Ta -0.02 -1.35 -2.31; Ta 0.00 -2.55 0.82; Ta -0.06 1.98 -1.91; N 1.54 -2.09 -1.05; Ta -1.73 0.72 2.19; Ta 2.52 -0.08 -1.44; Ta 1.75 -0.59 2.72; N -0.48 0.51 -3.26; Ta -0.29 3.35 0.82; N -2.15 -2.76 0.64"}, "moving_most_across_the_top": "the guest", "at_the_end": {"neighbours": {"N": {"count": 4, "shortest_Å": 2.19, "mean_Å": 2.26}, "Ta": {"count": 9, "shortest_Å": 2.73, "mean_Å": 3.06}}, "charge_e": 0.64, "volume_Å³": 15.4, "moment_μB": 0.0}, "jump_Å": 2.72, "neighbours_left_behind": 6, "other_atoms_that_moved_over_1_Å": ["N 1.1", "Ta 1.1"], "band": [[0.0, 0.0], [0.1, 0.61], [0.0, 0.77], [1.2, 1.6], [2.2], [2.5, 1.85], [2.7, 1.82]], "other_bands'_tops_eV": ["2.89", "4.13 (unfinished)", "5.02 (unfinished)"], "moved_with_spin": false, "rise_in_the_cell's_pressure_from_start_to_top_GPa": -0.28}}, {"cell": 2, "solution_energy_eV": {"r²SCAN": 2.54, "PBEsol": 1.78, "RPBE": 2.49}, "barrier_eV": {"r²SCAN": 1.0, "PBEsol": 1.07, "RPBE": 0.89}, "top_over_the_element_eV": {"r²SCAN": 3.54, "PBEsol": 2.85, "RPBE": 3.38}, "end_over_start_eV": {"r²SCAN": 0.46, "PBEsol": 0.54, "RPBE": 0.41}, "log10_of_the_hop's_rate_per_s": {"100 °C": {"r²SCAN": -0.6, "PBEsol": -1.5, "RPBE": 0.9, "spread": 2.4}, "400 °C": {"r²SCAN": 5.7, "PBEsol": 5.2, "RPBE": 6.5, "spread": 1.3}}, "in_r²SCAN": {"start's_distance_from_the_void_Å": 0.3, "at_the_start": {"neighbours": {"N": {"count": 2, "shortest_Å": 2.3, "mean_Å": 2.38}, "Ta": {"count": 7, "shortest_Å": 2.7, "mean_Å": 2.9}}, "charge_e": 0.14, "volume_Å³": 18.7, "moment_μB": 0.0, "atoms_near": "N -2.13 -0.16 -0.86; N 0.67 -2.11 -1.06; Ta 1.76 0.50 1.98; N 1.07 -1.64 1.91; Ta -2.30 -0.94 1.15; Ta 0.41 2.73 -0.54; N 2.03 1.99 0.52; Ta -1.40 -2.06 -1.51; Ta 1.28 -0.46 -2.60; Ta 2.31 -1.97 0.24; N 2.76 -0.41 -1.23; Ta -2.51 1.84 -0.34; N -0.78 -0.72 -3.08; N 1.46 1.77 -2.42; N -1.30 2.46 -1.93; N -2.80 1.21 1.58; N -1.16 3.15 0.79; N -1.91 -2.91 0.74"}, "host_atoms_displaced_over_1_Å_at_the_start": {"N": 2, "Ta": 1}, "rise_in_the_cell's_pressure_on_insertion_GPa": 3.83, "estimated_change_at_a_relaxed_volume_eV": {"solution_energy": -0.26, "barrier": -0.08}, "at_the_top": {"neighbours": {"N": {"count": 2, "shortest_Å": 2.18, "mean_Å": 2.32}, "Ta": {"count": 8, "shortest_Å": 2.62, "mean_Å": 2.97}}, "charge_e": 0.24, "volume_Å³": 18.6, "moment_μB": 0.0, "atoms_near": "N -2.17 0.14 0.06; N 1.16 -0.50 2.11; N -0.82 2.33 -0.78; Ta 2.51 -0.58 0.45; Ta -1.68 -2.11 -0.37; Ta 1.04 1.44 -2.12; Ta -1.94 0.78 -1.94; N -1.44 -1.26 -2.28; Ta 0.22 -2.32 1.86; N 2.73 0.81 -1.09; Ta -2.25 2.07 0.76; N 1.67 -2.65 0.34; N -1.77 -2.02 1.88; Ta 0.61 3.27 0.33; Ta 0.21 0.82 3.24; N -1.55 1.57 2.55; N 0.89 2.58 2.22"}, "moving_most_across_the_top": "the guest", "at_the_end": {"neighbours": {"N": {"count": 1, "shortest_Å": 2.2, "mean_Å": 2.2}, "Ta": {"count": 8, "shortest_Å": 2.67, "mean_Å": 2.92}}, "charge_e": -0.21, "volume_Å³": 20.3, "moment_μB": 0.0}, "jump_Å": 2.27, "neighbours_left_behind": 5, "other_atoms_that_moved_over_1_Å": [], "band": [[0.0, 0.0], [0.1, 0.05], [0.3, 0.26], [0.9, 0.84], [1.5, 1.0], [1.9, 1.09], [2.2, 0.6], [2.3, 0.49]], "other_bands'_tops_eV": ["1.09", "2.75 (unfinished)", "3.27 (unfinished)"], "moved_with_spin": false, "rise_in_the_cell's_pressure_from_start_to_top_GPa": 0.52}}, {"cell": 3, "solution_energy_eV": {"r²SCAN": 0.78, "PBEsol": 0.47, "RPBE": 1.18}, "barrier_eV": {"r²SCAN": 2.04, "PBEsol": 1.89, "RPBE": 1.88}, "top_over_the_element_eV": {"r²SCAN": 2.83, "PBEsol": 2.36, "RPBE": 3.07}, "end_over_start_eV": {"r²SCAN": 1.78, "PBEsol": 1.73, "RPBE": 1.78}, "log10_of_the_hop's_rate_per_s": {"100 °C": {"r²SCAN": -14.7, "PBEsol": -12.6, "RPBE": -12.5, "spread": 2.2}, "400 °C": {"r²SCAN": -2.1, "PBEsol": -1.0, "RPBE": -0.9, "spread": 1.2}}, "host_settled_in_another_run_by_eV": {"r²SCAN": 0.21}, "in_r²SCAN": {"start's_distance_from_the_void_Å": 1.4, "at_the_start": {"neighbours": {"Ta": {"count": 9, "shortest_Å": 2.79, "mean_Å": 3.07}}, "charge_e": -0.19, "volume_Å³": 21.2, "moment_μB": 0.0, "atoms_near": "N 1.10 1.06 -2.08; N -1.99 0.11 -1.87; Ta 0.61 2.25 1.53; Ta 1.39 -2.41 0.11; Ta -1.22 -2.19 1.23; N -2.72 -0.65 1.01; Ta -2.76 1.05 -0.38; Ta 1.06 -0.45 2.86; Ta 2.84 0.72 -0.97; N 2.08 2.35 0.08; Ta -1.88 0.77 2.39; N 2.94 -1.22 -0.73; N -0.47 -3.25 -0.41; N 0.69 -2.41 2.17; Ta -0.61 0.77 -3.28; N -0.15 1.20 3.29; Ta 0.82 3.16 -1.34"}, "host_atoms_displaced_over_1_Å_at_the_start": {"N": 2, "Ta": 1}, "rise_in_the_cell's_pressure_on_insertion_GPa": 1.76, "estimated_change_at_a_relaxed_volume_eV": {"solution_energy": -0.1, "barrier": -0.08}, "at_the_top": {"neighbours": {"N": {"count": 2, "mean_Å": 2.35}, "Ta": {"count": 7, "shortest_Å": 2.71, "mean_Å": 3.08}}, "charge_e": 0.35, "volume_Å³": 20.0, "moment_μB": 0.0}, "moving_most_across_the_top": "N, 2.7 Å from the guest", "at_the_end": {"neighbours": {"N": {"count": 2, "shortest_Å": 2.35, "mean_Å": 2.38}, "Ta": {"count": 7, "shortest_Å": 2.77, "mean_Å": 3.05}}, "charge_e": 0.26, "volume_Å³": 20.3, "moment_μB": 0.0}, "jump_Å": 2.22, "neighbours_left_behind": 6, "other_atoms_that_moved_over_1_Å": ["N 1.9"], "band": [[0.0, 0.0], [0.3, 0.35], [1.0, 1.08], [1.7, 1.7], [2.0, 2.03], [2.2, 1.89], [2.2, 1.8]], "other_bands'_tops_eV": ["4.72", "6.24 (unfinished)"], "proposed_paths_that_gave_no_band": 2, "moved_with_spin": false, "rise_in_the_cell's_pressure_from_start_to_top_GPa": 0.82}}, {"cell": 3, "solution_energy_eV": {"r²SCAN": 2.44, "PBEsol": 2.08, "RPBE": 2.63}, "barrier_eV": {"r²SCAN": 1.09, "PBEsol": 0.83, "RPBE": 0.8}, "top_over_the_element_eV": {"r²SCAN": 3.53, "PBEsol": 2.91, "RPBE": 3.44}, "end_over_start_eV": {"r²SCAN": 0.71, "PBEsol": 0.57, "RPBE": 0.45}, "log10_of_the_hop's_rate_per_s": {"100 °C": {"r²SCAN": -1.8, "PBEsol": 1.7, "RPBE": 2.1, "spread": 3.9}, "400 °C": {"r²SCAN": 5.0, "PBEsol": 7.0, "RPBE": 7.1, "spread": 2.1}}, "in_r²SCAN": {"start's_distance_from_the_void_Å": 0.4, "at_the_start": {"neighbours": {"N": {"count": 5, "shortest_Å": 2.19, "mean_Å": 2.41}, "Ta": {"count": 6, "shortest_Å": 2.79, "mean_Å": 3.04}}, "charge_e": 0.91, "volume_Å³": 15.6, "moment_μB": 0.0, "atoms_near": "N 0.52 0.41 -2.08; N -2.10 -0.01 -0.98; N -0.88 2.24 0.13; N 1.63 -1.50 1.27; N -0.93 -2.32 -0.56; Ta 0.70 -0.44 2.66; Ta -0.64 -1.37 -2.36; Ta -2.53 1.07 0.87; N 2.71 1.37 0.68; N -1.06 -1.31 2.64; Ta 1.13 2.74 1.04; Ta 3.06 -0.80 -0.01; N 0.56 1.62 2.69; N 2.20 -1.94 -1.55; Ta -0.50 2.99 -1.68; Ta 1.42 -3.28 0.13"}, "host_atoms_displaced_over_1_Å_at_the_start": {}, "rise_in_the_cell's_pressure_on_insertion_GPa": 2.38, "estimated_change_at_a_relaxed_volume_eV": {"solution_energy": -0.1, "barrier": -0.03}, "at_the_top": {"neighbours": {"N": {"count": 2, "shortest_Å": 2.4, "mean_Å": 2.42}, "Ta": {"count": 7, "shortest_Å": 2.73, "mean_Å": 3.01}}, "charge_e": 0.31, "volume_Å³": 19.3, "moment_μB": 0.0, "atoms_near": "N -1.51 1.36 1.28; N 0.60 2.36 0.21; N 0.75 -2.55 -0.44; Ta -1.32 -2.12 -1.10; N -2.69 -0.85 0.25; Ta -1.33 2.42 -0.62; N 2.01 0.76 1.94; Ta 1.97 -1.41 -1.77; Ta 0.37 2.01 2.24; Ta 2.31 -1.74 1.05; Ta 2.69 1.51 0.09; N -2.23 1.23 -1.86; Ta -1.15 0.05 -3.11; N 3.31 -0.47 -0.35; N 0.84 -2.22 2.42; N 0.87 0.52 -3.34"}, "moving_most_across_the_top": "the guest", "at_the_end": {"neighbours": {"N": {"count": 2, "shortest_Å": 2.41, "mean_Å": 2.42}, "Ta": {"count": 7, "shortest_Å": 2.75, "mean_Å": 2.92}}, "charge_e": 0.06, "volume_Å³": 19.5, "moment_μB": 0.0}, "jump_Å": 2.84, "neighbours_left_behind": 8, "other_atoms_that_moved_over_1_Å": ["N 2.7", "N 1.9", "Ta 1.2", "N 1.0"], "band": [[0.0, 0.0], [0.1, 0.35], [0.3, 0.35], [0.2, 0.64], [0.6, 0.62], [0.8, 0.53], [1.2, 0.56], [1.5, 0.85], [1.6, 1.19], [2.3, 0.93], [2.8, 0.83]], "other_bands'_tops_eV": ["1.95 (unfinished)", "1.97 (unfinished)", "2.21 (unfinished)", "2.46 (unfinished)"], "moved_with_spin": false, "rise_in_the_cell's_pressure_from_start_to_top_GPa": 0.3}}], "run_times": ["a search for paths on the learned potential PET-MAD-S 1.6 (118 atoms): 8,477 s on 16 vCPUs (AMD EPYC).", "r²SCAN relaxations and elastic bands in our DFT code, for a guest in a void, 12 runs (118 atoms): 48 to 161 s each on one H200.", "searches for saddles and their ends with a learned potential, and not DFT, 8 runs (118 atoms): 33 to 77 s each on one shared H100.", "a search for paths on the learned potential PET-MAD-S 1.6, 6 runs (118 atoms): 1,646 to 3,524 s each on 4 vCPUs (AMD EPYC, Intel Xeon).", "r²SCAN relaxations and elastic bands in our DFT code, for a guest in a void, 8 runs (118 atoms): 47 to 191 s each on one H100.", "searches for lower electronic states, and single points in r²SCAN, PBEsol and RPBE, in our DFT code, 7 runs (117 to 118 atoms): 43 to 126 s each on one H100.", "searches for lower electronic states, and single points in r²SCAN, PBEsol and RPBE, in our DFT code, 3 runs (117 to 118 atoms): 42 to 112 s each on one H200.", "r²SCAN relaxation of an element's crystal in our DFT code (1 atoms): 19 s on 8 vCPUs (AMD EPYC).", "PBEsol relaxation of an element's crystal in our DFT code (1 atoms): 16 s on 8 vCPUs (AMD EPYC).", "RPBE relaxation of an element's crystal in our DFT code (1 atoms): 20 s on 8 vCPUs (AMD EPYC)."]}